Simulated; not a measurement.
{"property": "capture of carriers at a defect's level", "host": "wurtzite AlN", "formula": "AlN", "space_group": "P6_3mc", "defect": "B on a site of Al next to an interstitial N", "symbol": "B_Al–N_i", "level": "(+2/+1)", "method": "Every value is calculated by DFT, and not measured, in our plane-wave PAW DFT code. Each is under its method's name: the screened hybrid HSE06; DD-r²SCAN, which is r²SCAN with a share of 1/ε∞ = 0.236 of unscreened exact exchange; the middle-range hybrid HISS; or plain r²SCAN, whose gap is too narrow. The cell has 160 sites, on r²SCAN's lattice, with one mean-value k-point and smooth cutoffs centred on 480 eV (HSE06 and HISS) and 510 eV (DD-r²SCAN and r²SCAN). Each charge's start came from a search of many sites, shapes and spins in r²SCAN and HSE06, on an earlier build. HSE06 relaxed those starts. To find two states that a downhill path joins, one charge's structure is then given the other charge and relaxed. Each method relaxed both states at those spins, and followed each along the line through the minima, with closed shells kept unpolarised. Lower electronic states were searched for at both minima's structures, and not at the other points. The points take a looser SCF tolerance than the default, which moved a test's energy by under 0.2 meV. Where the carrier leaves its orbital on the defect, the difference of the two curves is extended as a straight line. Levels have Kumagai and Oba's correction (Phys. Rev. B 89, 195205), and count from that method's own band edges. The ions beyond the cell are added, as a second vibration that a point charge displaces, to the relaxation energies, Huang–Rhys factors, light, barriers and cross-sections. Cross-sections follow Alkauskas, Yan and Van de Walle (Phys. Rev. B 90, 075202), on each method's anharmonic curves. All take HSE06's electron–phonon coupling with the bands within 26 meV of the edge, uncorrected for the cell's charge, and a point charge's Sommerfeld factor at HSE06's harmonic mean mass. That analysis is by our own code. There is no spin–orbit coupling, dispersion term, vibrational entropy or narrowing of the gap by vibrations.", "lab_check": {"result": "This kind missed most of the marks that were set before it was compared with measurements. Only its levels passed. The figures are HSE06's, mostly for Si, Ge and GaN, and no gate oxide or silicon nitride was checked.", "levels": "Passed in HSE06 and DD-r²SCAN, and missed in the other two. 55 of 57 were found, and missed by 0.13 eV on average (10% of the gap), and by up to 0.67. DD-r²SCAN's missed by 0.13, HISS's by 0.18 and r²SCAN's by 0.28. Differences within a host missed by 0.14 eV, which is 90% of their mean size, though those over 0.2 eV had the right sign in 93% of pairs. The only three in oxides (Ga₂O₃ and ZnO) were all about 0.4 eV too shallow (34 to 71% of their depth). HSE06's gaps of GaN and AlN are 8% too narrow, and the other hybrids' 5 to 16% too wide. Oxides' gaps may be further off.", "relaxation_energies": "Missed. 20 were too large by 0.17 eV on average (53% of the measured mean), as an offset and not a factor, and the other hybrids' were larger still. In GaN about 0.07 eV of that comes from how the measured ones are defined. Changes within a host were good to 28%, and those over 0.1 eV had the right sign in 96% of pairs. Ten phonon energies were 37% too low, largely as they leave out the ions beyond the cell.", "light": "Missed. All 16 energies were too low, by 0.45 eV on average (17%; DD-r²SCAN's missed by 12% and HISS's by 11%) and by up to 1.3 in ZnO, though changes over 0.2 eV within a host all had the right sign. Ten widths in GaN were within 11% on average, but their order was unreliable.", "cross_sections": "Missed badly. 30 of 44 got a value. The 16 that release under three times their relaxation energy were off by a median factor of 10, and by up to 10⁵. The other 14 were off by a median factor of about 6,000, and by up to 10¹⁰ or more, nearly all too low, as were all 7 at attractive centres.", "barriers": "Missed. The cross-sections' own had a value for only 11, which missed by 0.02 eV on average, or as much as their size. Of the 16 classical barriers on the curves, 8 were under 0.1 eV, and the rest were 0.12 to 2.3 eV. So a high barrier or a small cross-section here doesn't show that the real capture is slow."}, "known_error": "A random sample, of 69 levels of 25 defects, was repeated in HSE06 in a cell about twice as large, at one k-point. In gaps over 2 eV the levels moved by 0.3% of the gap on average, the relaxation energies by 1.5% of their mean and the barriers by 5% of theirs. In narrower gaps those were 1.3%, 7% and 27%, the last mostly in a few cases. Cross-sections typically moved under twofold, but at worst by over 10⁵ (in Ge). By the later, fuller set of those repeats, about one in nine distances between the minima, and one in seven Huang–Rhys factors, moved by 10% or more. Searching 26 crossings in all coordinates changed their barriers by about 20% of their mean, and lowered 5 by over 0.1 eV. In a small cell, VASP's HSE06 repeated 172 sums of the two relaxation energies to 0.3% of their mean in the wider gaps, and to 0.5% in the narrower. In one more it ended in another electronic state, and was 55% higher. A barrier that rests on an extended curve is rough. Searching 61 defects again, with three times the random moves, found a lower state at 7 of their 183 stable charges (4%).", "definitions": "Q is the mass-weighted distance along the straight line from the higher charge's minimum (x = 0) to the lower's (x = 1). A charge's relaxation energy is its energy at the other's structure above its own minimum. Its phonon energy is from the cell's curvature along Q about that minimum, and its Huang–Rhys factor counts the phonons in its relaxation. A barrier on the curves is the least classical energy at which the two states meet, with the carrier at its band's edge. Tunnelling or a crossing off the line can make a real activation energy far lower, and a repulsive centre's field adds to it. Marcus's is (released − λ)²/4λ, for the mean relaxation energy λ, where the two are within twofold. A capture is inverted if it releases more than the final charge's relaxation energy. Light's energies are vertical ones, between the level and that band's edge. They're given where they lie in the gap and both charges keep the carrier on the defect, and don't show that it glows. A width is at half height, for a Gaussian. It takes one vibration along the line for all those in the cell, and so is narrower than they would give wherever soft and stiff ones both take part. A cross-section is for direct capture by many phonons alone, into one final structure, and is the coefficient over √(3kT/m), with the density-of-states mass. It leaves out capture through excited or hydrogen-like states, other vibrations, Auger capture and light, so a real one can be far larger. The carrier is taken to be in its band, though many oxides trap holes by themselves. A host's atom between the sites, with an empty site beside it, has sometimes just swung aside by about 1 Å, with its bonds whole. A small v is a vacancy.", "notes_with_values_in_HSE06_unless_they_name_another_method": ["Some of these results are doubtful; see the notes after them."], "band_gap_eV": {"HSE06": 5.59, "DD-r²SCAN": 6.65, "HISS": 6.62, "r²SCAN": 4.91}, "level_above_valence_band_eV": {"HSE06": 0.79, "DD-r²SCAN": 1.11, "HISS": 1.13, "r²SCAN": 0.16}, "distance_between_the_minima_u½Å": {"HSE06": 3.54, "DD-r²SCAN": 3.51, "HISS": 3.48, "r²SCAN": 3.6}, "longest_move_of_an_atom_Å": {"HSE06": 0.49, "DD-r²SCAN": 0.47, "HISS": 0.46, "r²SCAN": 0.53}, "part_of_each_relaxation_energy_from_ions_beyond_the_cell_eV": 0.2, "states": [{"charge": 2, "net_spin_μB": 1, "structure_in_HSE06": "One B lies 0.41 Å from a 4-fold site of Al, with 4 N at 1.56 to 1.62 Å. One N lies 0.79 Å from a 4-fold site of N, with 1 N at 1.17 Å and 1 B at 1.56 Å. Those two atoms are 1.56 Å apart. Of the host's other atoms, these have drawn together: Al–N from 3.08 to 2.23 Å. Of the host's other atoms, these have drawn apart: Al–N from 1.90 to 2.71 Å.", "relaxation_energy_eV": {"HSE06": 1.16, "DD-r²SCAN": 1.26, "HISS": 1.43, "r²SCAN": 0.84}, "phonon_energy_meV": {"HSE06": 40, "DD-r²SCAN": 40, "HISS": 40, "r²SCAN": 42}, "Huang_Rhys_factor": {"HSE06": 26.0, "DD-r²SCAN": 29.0, "HISS": 32.0, "r²SCAN": 17.0}}, {"charge": 1, "net_spin_μB": 2, "structure_in_HSE06": "One B lies on a 4-fold site of Al, with 4 N at 1.61 to 1.63 Å. One N lies 0.73 Å from a 4-fold site of N, with 1 N at 1.26 Å, 1 B at 1.62 Å and 1 Al at 2.02 Å. Those two atoms are 1.62 Å apart. Of the host's other atoms, these have drawn apart: Al–N from 1.90 to 2.52 Å.", "relaxation_energy_eV": {"HSE06": 1.76, "DD-r²SCAN": 1.84, "HISS": 1.88, "r²SCAN": 1.68}, "phonon_energy_meV": {"HSE06": 63, "DD-r²SCAN": 63, "HISS": 63, "r²SCAN": 66}, "Huang_Rhys_factor": {"HSE06": 26.0, "DD-r²SCAN": 28.0, "HISS": 28.0, "r²SCAN": 24.0}}], "electron_capture": {"reaction": "B_Al–N_i(+2) + e⁻ → B_Al–N_i(+1)", "centre": "attractive", "energy_released_eV": {"HSE06": 4.81, "DD-r²SCAN": 5.53, "HISS": 5.49, "r²SCAN": 4.74}, "barrier_on_the_curves_eV": {"HSE06": "not found, as the level stops moving", "DD-r²SCAN": "not found, as the level stops moving", "HISS": "not found, as the level stops moving", "r²SCAN": "not found, as the level stops moving"}, "Marcus's_barrier_eV": {"HSE06": 1.93, "DD-r²SCAN": "over 2.5", "HISS": 2.21}, "emitted_light_eV": {"HSE06": 3.05, "DD-r²SCAN": 3.69, "HISS": 3.61, "r²SCAN": 3.06}, "its_width_at_0_K_eV": {"DD-r²SCAN": 0.38, "HISS": 0.39}, "no_cross_section": "The curves give none."}, "hole_capture": {"reaction": "B_Al–N_i(+1) + h⁺ → B_Al–N_i(+2)", "centre": "repulsive", "energy_released_eV": {"HSE06": 0.79, "DD-r²SCAN": 1.11, "HISS": 1.13, "r²SCAN": 0.16}, "barrier_rests_on_an_extended_curve_in": "HSE06, DD-r²SCAN, HISS and r²SCAN", "barrier_on_the_curves_eV": {"HSE06": 0.09, "DD-r²SCAN": 0.02, "HISS": 0.03, "r²SCAN": "0.2 to 0.3, by where the extension begins"}, "Marcus's_barrier_eV": {"HSE06": 0.08, "DD-r²SCAN": 0.03, "HISS": 0.04}, "absorbed_light_that_frees_the_carrier_eV": {"HSE06": 2.54, "DD-r²SCAN": 2.96, "HISS": 3.01, "r²SCAN": 1.84}, "doubts_on_the_cross_section": "With the coupling at B_Al–N_i(+1) instead, HSE06 gives 2.6e-21 cm², though that coupling may be another orbital's.", "direct_multiphonon_cross_section_at_300_K_cm²": {"HSE06": 1.7e-17, "DD-r²SCAN": 1.4e-16, "HISS": 8e-17}, "its_range_among_the_hybrids_in_decades": 0.9, "in_HSE06": {"coupling_eV_per_u½Å": 0.073, "coupling_taken_at": "B_Al–N_i(+2)", "Sommerfeld_factor_at_300_K": 0.0011, "coefficient_at_300_K_cm³_per_s": 1.6e-10, "cross_section_cm²": {"150 K": 1.5e-18, "450 K": 6.3e-17}, "its_activation_energy_near_300_K_eV": 0.09}}, "agreement_between_methods": {"the_level_lies": {"in the gap's lower half": "HSE06, DD-r²SCAN, HISS and r²SCAN"}, "the_electron's_capture_is": {"inverted": "HSE06, DD-r²SCAN, HISS and r²SCAN"}, "the_hole's_capture_is": {"not inverted": "HSE06, DD-r²SCAN, HISS and r²SCAN"}, "range_of_λ_among_the_hybrids_as_percent_of_its_mean": 13}, "atoms_in_HSE06": {"orbital_that_takes_the_carrier": "By Löwdin's projections at x = 0.4 and one k-point, which can make like atoms differ, it has 39% on N1 (mostly p) and 37% on N2 (mostly p), and 2% on the half of the atoms that is furthest from the defect.", "bonds_and_near_distances_that_change_most_Å_from_+2_to_+1": ["Al2–N1 2.903 → 2.017", "Al2–N6 2.227 → 2.804", "Al1–N2 2.054 → 1.895", "Al3–N6 2.016 → 1.919", "N1–N2 1.168 → 1.264", "N1–B1 1.557 → 1.625"], "columns": "atom | place at x = 0, in Å from the defect's middle | move to x = 1, in Å | moments at x = 0 and 1, in μB | Bader charges likewise", "nearest_atoms": ["B1 | 0.11 0.73 0.24 | 0.02 -0.10 -0.08 | 0.03 0.07 | 2.22 2.20", "N1 | -0.11 -0.73 -0.24 | 0.23 -0.03 -0.43 | 0.46 0.75 | -0.46 -0.84", "N2 | 0.21 -1.85 -0.35 | -0.08 -0.05 0.22 | 0.27 0.68 | -0.66 -0.99", "N3 | 1.49 1.22 -0.36 | 0.02 0.02 -0.02 | 0.04 0.04 | -2.37 -2.38", "N4 | -1.26 1.30 -0.35 | 0.01 -0.06 -0.02 | 0.02 0.04 | -2.37 -2.38", "N5 | 0.12 0.41 1.83 | 0.01 -0.05 -0.06 | 0.00 0.00 | -2.31 -2.38", "Al1 | -1.64 -2.54 0.21 | 0.03 0.01 0.04 | 0.04 0.05 | 2.48 2.48", "Al2 | 0.12 -1.47 -3.04 | 0.00 0.11 0.44 | 0.00 0.05 | 2.47 2.48", "N6 | 0.13 -1.46 -5.27 | 0.00 0.01 -0.13 | 0.00 0.00 | -2.51 -2.48", "Al3 | 0.13 -1.46 -7.28 | 0.00 0.00 -0.04 | 0.00 0.00 | 2.48 2.48"]}, "curves_in_HSE06": {"columns": "x | Q in u½Å | the cell's energy in eV above its own minimum, of B_Al–N_i(+2) | of B_Al–N_i(+1). Brackets mark a point that the curve leaves out, as one charge's electrons are changing their state there or before it, and a dash one that wasn't obtained.", "points": ["-0.77 | -2.72 | 2.610 | (3.924)", "-0.59 | -2.09 | 1.416 | 2.853", "-0.41 | -1.46 | 0.618 | 2.168", "-0.30 | -1.07 | 0.303 | 1.902", "0.00 | 0.00 | 0.000 | 1.559", "0.20 | 0.71 | 0.072 | 1.382", "0.40 | 1.41 | 0.216 | 1.067", "0.60 | 2.12 | 0.388 | 0.620", "0.80 | 2.83 | (0.593) | 0.194", "1.00 | 3.54 | (0.956) | 0.000", "1.18 | 4.17 | (1.641) | 0.224", "1.29 | 4.55 | (2.071) | 0.633", "1.41 | 4.98 | – | 1.445", "1.52 | 5.37 | – | 2.658"]}, "host_crystal": {"primitive_cell_Å": ["3.1071 0.0000 0.0000", "-1.5536 2.6908 0.0000", "0.0000 0.0000 4.9789"], "supercell_matrix": [[-4, 0, 0], [1, -2, 2], [2, 5, 0]], "nearest_image_Å": 12.4, "means_over_directions_in_r²SCAN": {"optical_permittivity": 4.24, "static_permittivity": 8.23, "mean_longitudinal_optical_phonon_meV": 113}, "masses_of_one_band_and_valley_in_HSE06": {"electron": {"density_of_states": 0.3, "harmonic_mean": 0.3}, "hole": {"density_of_states": 1.6, "harmonic_mean": 0.64}}}, "notes_on_the_results": {"notes_with_values_in_HSE06_unless_they_name_another_method": ["This B_Al–N_i(+2) lies 0.51 eV above the lowest that was found at that charge, and so is metastable. The level between the two charges' lowest states is at 1.30 eV from the valence band's edge.", "In the search for starts B_Al–N_i(+1) had another spin within 0.1 eV, so its spin is undecided.", "In HSE06, DD-r²SCAN, HISS and r²SCAN the level stops moving along the line before it reaches the conduction band. An excited state, which an extended curve may follow, or other motions could still take it there, so this doesn't show that electrons are captured slowly.", "In HSE06, DD-r²SCAN, HISS and r²SCAN the carrier changes its orbital on the defect between the minima. The curves keep to one orbital, so barriers beyond that change are less sure."]}, "run_times": ["HSE06 relaxation and search for lower electronic states in our DFT code, 4 runs (161 atoms): 17 to 45 s each on one H100.", "HSE06 in our DFT code: both charges' relaxations, the points of both curves, and the searches for lower electronic states (161 atoms): 154 s on one H100.", "HSE06 relaxation of the perfect supercell, and band edges in the primitive cell, in our DFT code (160 atoms): 16 s on one H200.", "HSE06 electron–phonon couplings with the band edges in our DFT code (161 atoms): 99 s on one H100.", "DD-r²SCAN in our DFT code: both charges' relaxations, the points of both curves, and the searches for lower electronic states (161 atoms): 217 s on one H100.", "DD-r²SCAN relaxation of the perfect supercell, and band edges in the primitive cell, in our DFT code (160 atoms): 17 s on one H200.", "HISS in our DFT code: both charges' relaxations, the points of both curves, and the searches for lower electronic states (161 atoms): 259 s on one H100.", "HISS relaxation of the perfect supercell, and band edges in the primitive cell, in our DFT code (160 atoms): 34 s on one H200.", "r²SCAN in our DFT code: both charges' relaxations, the points of both curves, and the searches for lower electronic states (161 atoms): 747 s on 32 vCPUs (AMD EPYC 9755).", "r²SCAN relaxation of the perfect supercell, and band edges in the primitive cell, in our DFT code (160 atoms): 12 s on one H200."]}